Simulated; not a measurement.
{"formula": "VMoO2", "space_group": "Pc", "property": "a calculation that gave no result", "of": {"calculation": "magnetocrystalline anisotropy", "settings": {"functional": "r2SCAN", "self-consistent": false}}, "method": {"name": "magnetocrystalline anisotropy, for the crystal as relaxed in r²SCAN+U (U = 1 eV on V and 2.7 eV on Mo)", "program": "our DFT code"}, "notes": ["The remaining notes are on the crystal's structure and ground state.", "The gap in r²SCAN+U may be too narrow, but a U on Mo or W can also open a gap in a crystal that is really a metal.", "r²SCAN+U can choose the wrong magnetic order, or give one to a crystal that really has none.", "In r²SCAN+U, our DFT code puts Mo₂O₃, of which our lists have no measured sample, 0.2 eV per Mo below a mixture of Mo and MoO₂, while VASP, whose U acts on differently defined d orbitals, puts it 0.1 above. So the energy of a reaction in which trivalent Mo changes its valence is unsure by a few tenths of an eV per Mo, which can bear on the energy above the hull.", "With a U, an order of the d orbitals can distort a crystal far more than it really does."], "caution": "The crystal's structure or ground state is in some doubt; see the notes after the results.", "structure": {"cell": {"a": 6.547, "b": 3.053, "c": 5.258, "beta": 106.36}, "sites": [["V", "2a", 0, 0.2474, 0], ["Mo", "2a", 0.4992, 0.2992, 0.5022], ["O", "2a", 0.162, 0.2367, 0.3845], ["O", "2a", 0.837, 0.2738, 0.6134]], "relaxed_in": "r²SCAN+U (U = 1 eV on V and 2.7 eV on Mo)", "starting_structure": "a calculated one from the Alexandria database"}, "ground_state": {"method": "r²SCAN+U", "program": "our DFT code", "energy_above_hull_meV_per_atom": 243, "magnetic_order": "antiferromagnetic"}, "notes_on_the_results": {"notes": ["The anisotropy is not settled, since the spins' response to spin–orbit coupling comes out unstable. An unstable response may be the method's fault, or the calculated collinear order may be no minimum.", "The remaining notes are on the crystal's structure and ground state.", "The crystal's relaxation began in space group R-3m with 4 atoms in the primitive cell, and didn't keep that symmetry.", "The lowest calculated mixture of competing phases rests on the fitted energy of Mo, with which that metal's compounds are usually off by 0.1 eV for each of its atoms, and seldom by over 0.3. Alloys and other metal-rich compounds of Mo are left out in r²SCAN+U, and one of them might lower the mixture.", "A U works against bonds between atoms of Mo or W, and favours moments in their place: in our tests with r²SCAN, it removed the pairs of MoO₂'s measured structure, and took the real La₂Mo₂O₇ from 9 to 67 meV per atom above the hull. Here such atoms have moments and lie near enough to bond, so those moments, the structure and any gap may be false, and the crystal may seem more stable than it is."]}, "run_times": {"this_calculation": ["Our DFT code, r²SCAN single point with force-theorem magnetic anisotropy, stopped by an error, 3 runs (16 atoms, 75 k-points, spin-polarised): 52 s to 1.8 min each on 16 vCPUs (AMD EPYC), summing to 3.5 min."]}}